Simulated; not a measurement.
{"formula": "FeAl", "space_group": "Pm-3m", "property": "a calculation that gave no result", "of": "relaxed structure and ground state", "method": {"name": "OFR2", "program": "VASP 6.6.1", "in_general": "The crystal is relaxed with density functional theory in VASP, a plane-wave PAW code, using OFR2, a meta-GGA functional that takes the density's Laplacian in place of the orbitals' kinetic energy, with spin. DFT starts from a learned potential's guess (PET-MAD or PET-OMat) where that lies near the starting structure, and from the starting structure too where the guess goes far. A few collinear magnetic orders are tried wherever a moment survives, and the relaxation keeps the starting symmetry unless such an order lowers it. All this is at 0 K, for perfectly ordered crystals, without zero-point energy, spin–orbit coupling, a Hubbard U or long-range dispersion forces. VASP gives the energies, forces and stresses, and our own optimiser moves the atoms and the cell, with the stress corrected for the finite cutoff. In our tests 14 of 17 magnets with up to four atoms gave a result, for 4 to 38 core-hours each, and most larger ones hadn't after three hours on 16 CPUs. Its stress missed its energy's slope by enough to move the volumes of elemental H, Mn and Fe by 4 to 5%, and its forces on Zr were noisy by up to 0.08 eV/Å. Two elements that it doesn't take here converged in it to energies that seem too low by over 0.1 eV per atom, and a compound could do the same."}, "notes": ["Its times may leave out other runs that it had begun."], "structure": {"relaxed_in": null, "starting_structure": "a measured one from the Crystallography Open Database", "before_relaxation": {"space_group": "Pm-3m", "cell": {"a": 2.91}, "sites": [["Fe", "1a", 0, 0, 0], ["Al", "1b", 0.5, 0.5, 0.5]]}}, "notes_on_the_results": {"notes": ["The electrons did not reach self-consistency."]}, "run_times": {"this_calculation": ["VASP, OFR2 single point (2 atoms, 256 k-points, spin-polarised, light settings): 92 s on 4 vCPUs (AMD EPYC).", "The learned potential PET-OMat, finite-difference Hessian to precondition DFT's relaxation (2 atoms): 7 s on 4 vCPUs (Intel Xeon).", "VASP, OFR2 relaxation, with its SCF unconverged, 2 runs (2 atoms, 2,048 k-points, spin-polarised): 16 to 23 min each on 4 vCPUs.", "VASP, check of an input that wasn't run, unfinished: 2 s on 4 vCPUs (AMD EPYC).", "Together these used 2.8 vCPU-hours."]}}